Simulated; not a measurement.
{"formula": "La5SiTe4", "space_group": "I4/m", "property": "orbital make-up of the electronic states", "method": {"name": "r²SCAN+rVV10, with Löwdin's projections of the states", "program": "our DFT code", "known_error": "In our tests on 61 crystals, our DFT code and VASP agreed within 0.05 eV on a centre and 1 point on a share nine times in ten, but another choice of orbitals often changes a share by 10 to 60% of itself, and typically moves a centre by 0.1 eV, or by 0.3 for an early metal's d and 0.7 for a metal's p."}, "notes": ["Our DFT code projects the states on free atoms' orbitals, made orthogonal by Löwdin's method, and our own script averages over energy, so counts and shares are approximate.", "A shell's centre is the mean energy of the middle 80% of its filled states, over all its element's atoms, and its marks are the means around their 10% and 90% points. Its count includes its share of the bonds, so a formally empty shell has one too.", "Energies are from the Fermi level, and states are counted down to −12 eV, or −17 for La 5d, Si 3p, Te 5s and Te 5p. A shell may have gaps between its marks, so its centre is a mean and needn't be a level. Weight in a distant band can pull a mark far out, and the centre too.", "Densities of states are of both spins, and are converged to about 5%, except beside narrow peaks and in dips. Those at the Fermi level are averaged over about 0.1 eV, so beside a steep edge they take in its tail.", "The rest of the states lies in shells that aren't named, such as most elements' outer s, or in no orbital, as between the atoms. Most metals' empty p shells aren't projected on, so their neighbours' counts and shares take in part of that weight.", "The d shell of La is wide enough to take in part of the neighbours' states, so its weight in the filled states and at the Fermi level can be too high.", "The f shell of La is empty in the free atom, so its count is mixed in from other states, and its weight in the filled states and at the Fermi level depends much on the projection.", "These states are calculated without spin–orbit coupling, which would split Te 5p."], "structure": {"cell": {"a": 10.171, "c": 6.416}, "sites": [["La", "2a", 0, 0, 0], ["La", "8h", 0.2199, 0.4039, 0], ["Si", "2b", 0, 0, 0.5], ["Te", "8h", 0.0937, 0.6961, 0]], "relaxed_in": "r²SCAN+rVV10", "starting_structure": "a calculated one from the Alexandria database"}, "values": {"filled_shells": {"La 5d": {"electrons_per_atom": 2.1, "centre_eV": null, "lower_mark_eV": null, "upper_mark_eV": -0.3}, "La 4f": {"electrons_per_atom": 0.2, "centre_eV": -2.08, "lower_mark_eV": -4.2, "upper_mark_eV": -0.1}, "Si 3p": {"electrons_per_atom": 3.0, "centre_eV": -1.6, "lower_mark_eV": -2.2, "upper_mark_eV": -1.3}, "Te 5s": {"electrons_per_atom": 1.6, "centre_eV": -12.09, "lower_mark_eV": -12.3, "upper_mark_eV": -11.9}, "Te 5p": {"electrons_per_atom": 4.4, "centre_eV": -3.83, "lower_mark_eV": -4.7, "upper_mark_eV": -3.1}}, "states_at_the_fermi_level_per_eV_per_atom": 0.54, "mean_states_per_eV_per_atom_in_ranges_from_the_fermi_level": {"−1.5 to 0 eV": 0.32, "−0.3 to 0 eV": 0.44, "0 to 0.3 eV": 0.62, "0 to 1.5 eV": 1.55}, "shares_at_the_fermi_level_percent": {"La 5d": 74, "La 4f": 13, "Te 5p": 5, "Si 3p": 2, "the rest": 5}, "states_at_the_fermi_level_per_eV_per_atom_of_its_element": {"La 5d": 0.8, "La 4f": 0.14, "Si 3p": 0.13, "Te 5s": 0.004, "Te 5p": 0.067}}, "ground_state": {"method": "r²SCAN+rVV10", "program": "our DFT code", "energy_above_hull_meV_per_atom": 9, "magnetic_order": "none"}, "notes_on_the_results": {"notes": ["Part of La 5d lies far down, among the s bands, which pull its lower mark down to −7.8 eV, and can pull its centre too, which comes out at −2.83 eV, so neither is given as a value.", "Within 1.5 eV of the Fermi level the density of states, per eV and atom and averaged over about 0.1 eV, is highest (7.80) at the upper end of that range. Within 1.5 eV of the Fermi level it is lowest (0.056) at −1.15 eV."]}, "run_times": {"this_property": ["Our DFT code, r²SCAN+rVV10 single point with density of states (10 atoms, 7×7×7 k-mesh, 12×12×12 k-mesh for the density of states): 54 s on 16 vCPUs (AMD EPYC)."]}}